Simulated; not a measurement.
{"formula": "Y2Pt3AuGa4", "space_group": "P-4m2", "property": "optical response and colour of a metal", "method": {"name": "r²SCAN", "program": "dft", "known_error": "In our tests on 21 metals, its reflectance near 633 nm missed the measured one by 4 percentage points in the median, but by 19 to 28 in copper, TiN and AuAl₂, and in an earlier test by 38 in VN."}, "notes": ["The spectrum is that of independent particles, without local fields or spin–orbit coupling. The free electrons' damping isn't calculated, but taken as 0.1 eV. The transitions between bands are smeared by 0.1 eV, and their lifetimes, which would smooth peaks and dips, are left out.", "A reflectance is a flat surface's at normal incidence, and the colour is that of its mirror reflection in daylight. They and ε are means over polarisations. The film is free-standing and has that mean ε, and the sunlight is AM1.5G. The sphere is far smaller than the wavelength, and a value for a range is a mean over photon energy.", "The lowest plasmon is taken as the first energy at which ε₁ rises through zero with an ε₂ under 2, or under 5 if that zero is sharp. The strongest peak of energy loss can lie far higher. Over 8 eV ε₁ often grazes zero, so the plasmon can be many eV wide, and another zero could have counted. Its energy hasn't been tested against measurement."], "structure": {"cell": {"a": 4.226, "c": 10.459}, "sites": [["Y", "2g", 0, 0.5, 0.2583], ["Pt", "1a", 0, 0, 0], ["Pt", "2g", 0, 0.5, 0.6326], ["Au", "1b", 0.5, 0.5, 0], ["Ga", "1c", 0.5, 0.5, 0.5], ["Ga", "1d", 0, 0, 0.5], ["Ga", "2g", 0, 0.5, 0.8637]], "relaxed_in": "r²SCAN", "starting_structure": "a calculated one from the Alexandria database"}, "values": {"unscreened_plasma_energy_of_free_electrons_eV": 4.92, "least_unscreened_plasma_energy_over_polarisations_eV": 2.91, "polarisation_of_plasmon_and_onset": "across c", "lowest_plasmon_eV": 14.61, "interband_onset_eV": null, "reflectance_percent": {"450 nm": 46, "550 nm": 56, "633 nm": 61, "650 nm": 61}, "permittivity_at_633_nm": {"ε1": -7.7, "ε2": 12}, "interband_ε2": {"0.5 eV": 95, "0.75 eV": 56, "1 eV": 38, "1.25 eV": 26, "1.5 eV": 20, "2 eV": 11, "3 eV": 7.2, "5 eV": 7.3}, "plasmonic_quality_−ε1/ε2_at_633_nm": 0.64, "colour_CIELAB": {"L*": 79, "a*": 2, "b*": 10, "C*": 10}, "sunlight_absorbed_by_an_opaque_piece_percent": 35, "daylight_through_a_10_nm_film_percent": 38, "width_of_hyperbolic_range_eV": 0.0, "absorption_of_a_small_sphere_in_water_um2_per_um3": {"400 to 700 nm": 26, "700 to 1350 nm": 4.9}, "mean_interband_ε2_from_800_to_2500_nm": 43}, "ground_state": {"method": "r²SCAN", "program": "dft", "energy_above_hull_meV_per_atom": 26, "magnetic_order": "none"}, "notes_on_the_results": {"notes": ["The free electrons' plasma energy is 4.92 eV (5.7 across c and 2.9 along c). The plasmon is given for light polarised across c, where the crystal conducts best. That polarisation's ε₁ first rises through zero at 3.23 eV, but with an ε₂ of 6.9 that is too damped to count as a plasmon. The lowest zero that is sharp, or has little loss, is the plasmon at 14.61 eV.", "Up to 8 eV, the mean ε₂ of the transitions between bands has a local peak of 9.5 at 4.0 eV. For light polarised across c, the ε₂ of the transitions between bands is already over 1 at 0.3 eV, the lowest energy that is looked at, so no onset is given. A clear window, in which it stays under 1 just above the plasmon, is looked for only where the plasmon lies under 5 eV.", "At 633 nm, by axis, ε is −4.6 + 12i across c and −14 + 12i along c. Depending on the polarisation, it reflects 55% across c and 73% along c, a contrast of 19 points by the unrounded values.", "The absorption of a small sphere of it in water has no strong, clear peak between 0.5 and 5 eV, but rises to 67 μm² per μm³ by 5 eV. The sphere's plasmon needs ε₁ near −3.5 and a small ε₂.", "From 5.58 eV to 6.08 eV, ε₁ is negative for one polarisation and positive for another, and that is the widest of several such stretches. But to count as hyperbolic it has to be larger in size than ε₂ in both, and no such range is 0.05 eV wide. Within that stretch it comes nearest at 5.76 eV, where ε is 0.40 + 5.9i across c and −1.5 + 5.7i along c."]}, "run_times": {"this_property": ["r²SCAN single point with independent-particle optics (10 atoms, 300 k-points, 75-point k-mesh for the optics, 158 bands, k·p interpolation between the k-points): 74 s on 4 vCPUs (AMD EPYC)."]}}